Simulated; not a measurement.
{"formula": "CoSn2", "space_group": "I4/mcm", "property": "Raman spectrum", "method": {"name": "harmonic modes at Γ, from force constants by displacements in r²SCAN", "program": "The DFT code, with our own scripts for the modes and their symmetries", "known_error": "In our tests on 8 metals, half of 23 measured Raman lines were met within 2.1%, but three were 13 to 15% off."}, "notes": ["The lines' areas aren't calculated.", "Scattering by magnons is left out.", "The k-points can move a metal's low modes far: in our tests a denser mesh raised one by half in one metal, and made a large imaginary one real in another.", "The values leave out spin–orbit coupling.", "The remaining notes are on the crystal's structure and ground state.", "A real form can lie above another if it is made at high pressure or temperature. DFT can also misrank two forms, as r²SCAN puts rutile above anatase, and hcp Co above bcc.", "r²SCAN puts the magnetic metals Cr, Fe and Co too low in energy beside many of their compounds, so one that has been made can seem unstable, most of all where that element is among its competing phases. r²SCAN puts grey tin, the reference for Sn, about 0.1 eV per atom too far below white tin, the metal (against the real difference in Mehl et al., arXiv:2010.07168). So a metal's formation energy can be about 0.1 eV too high for each Sn atom, as our fit to measured intermetallics also finds, with a wide scatter. That changes its energy above the hull only where elemental Sn is a competing phase.", "r²SCAN can give a metal moments that are too large, or that the real one lacks, and can choose the wrong order."], "caution": "Some of these results are doubtful; see the notes after them.", "values": {"lines_allowed_by_symmetry": 5, "strongest_line_cm-1": null, "strongest_line_percent_of_area": null, "strongest_line_efficiency_1e-9_per_cm_per_sr": null, "total_efficiency_1e-9_per_cm_per_sr": null, "lines": [{"frequency_cm-1": 110, "symmetry": "B1g", "kinetic_energy_and_motion": "Sn 100%"}, {"frequency_cm-1": 124, "symmetry": "Eg", "kinetic_energy_and_motion": "Co 61%, Sn 39%"}, {"frequency_cm-1": 149, "symmetry": "A1g", "kinetic_energy_and_motion": "Sn 100%"}, {"frequency_cm-1": 162, "symmetry": "Eg", "kinetic_energy_and_motion": "Sn 61%, Co 39%"}, {"frequency_cm-1": 170, "symmetry": "B2g", "kinetic_energy_and_motion": "Sn 100%"}], "optical_modes_by_where_symmetry_allows_them": {"Raman": "A1g + B1g + B2g + 2Eg", "infrared": "A2u + 2Eu", "neither Raman nor infrared": "2A2g + B1u"}}, "structure": {"cell": {"a": 6.32, "c": 5.452}, "sites": [["Co", "4a", 0, 0, 0.25], ["Sn", "8h", 0.1671, 0.6671, 0]], "relaxed_in": "r²SCAN", "starting_structure": "a measured one from the Crystallography Open Database"}, "ground_state": {"method": "r²SCAN", "program": "dft", "energy_above_hull_meV_per_atom": 112, "magnetic_order": "antiferromagnetic"}, "notes_on_the_results": {"notes": ["In r²SCAN the crystal has no gap, so any laser would be in resonance.", "A separate calculation of its harmonic spectrum, by frozen waves, found no imaginary mode at its own wavevectors.", "The remaining notes are on the crystal's structure and ground state.", "Another structure of this formula, one built by analogy with a form of IrSn₂, in space group Fm-3m, lies 55 meV per atom below the crystal."]}, "run_times": {"this_property": ["r²SCAN finite-difference Γ-point phonons with their ground state (12 atoms, 384 k-points, spin-polarised): 9.5 min on 16 vCPUs (AMD EPYC)."]}}